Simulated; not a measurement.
{"material": "amorphous Y₀.₈Zr₀.₂O₁.₆ on Si", "family": "amorphous insulators on silicon, germanium and other cubic channels", "design": {"channel": "Si", "host": "Y", "guest": "Zr", "share": 0.2, "nitrogen": 0}, "what": "one cell of amorphous Y₀.₈Zr₀.₂O₁.₆", "formula": "Y32Zr8O64", "method": "Quenched from the melt with the learned potential PET-MAD, which also gave the vibrations, and relaxed with its cell in r²SCAN (our DFT code). The gap with vibrations is from one snapshot, so its difference from the gap at rest is noisy. A gap is at Γ. It passes over one filled level for every 20 anions, and up to as many empty ones that are spread over fewer than ten atoms. The optical permittivity is from r²SCAN in VASP.", "check_against_measurements": {"summary": "This method failed its check, against internal photoemission from one group on 12 channels and photoemission from seven groups on silicon. Between channels, a change in the insulator's conduction edge over the channel's valence edge was 0.68 eV off (root mean square), where 0.5 was allowed and predicting no change gives 0.70. A change of insulator was 0.69 eV off for electrons, against 0.64, and 0.87 for holes, against 0.92. Without silica, both were about twice as far off as predicting no change. Against internal photoemission, the conduction edges of insulators other than silica lay 0.5 eV too low on silicon, on average, and 0.5 eV too high on germanium. Barriers for holes were 0.7 eV too high on average, and Al₂O₃'s and HfO₂'s on silicon 0.9 to 2.3 eV too high. Nine of the alloy channels weren't compared, SiGe among them. The channel's gap, which the barrier for electrons subtracts, is unchecked, as are the density, the permittivity and the bonds.", "properties": {}}, "caveats": ["By our own rule, a cell is partly crystallised if its cations' strongest Bragg peak is over half a perfect crystal's. Glassy ones have 0.15 to 0.4 of it, and some lie between.", "The hybrid's gaps of these glasses can miss those of real films by about 2 eV either way. Silica's is 9.9 eV against a measured 8.9 (Afanas'ev and Stesmans, 2000)."], "quench_ps": 13.8, "partly_crystallised": false, "density_g_cm3": 4.992, "optical_permittivity_zz": 3.889, "gap_ev": {"r2scan": 4.195, "hse06": 5.208, "dielectric_dependent_pbe0": 6.013, "dielectric_dependent_pbe0_with_vibrations": 5.422}, "cations": {"Y": {"anions_around": 6.281, "median_bond_angstrom": 2.279}, "Zr": {"anions_around": 5.75, "median_bond_angstrom": 2.1}}, "largest_force_left_ev_angstrom": 0.092, "structure_from_learned_potential": {"lattice_angstrom": [[11.597, 0.0, 0.0], [0.0, 11.597, 0.0], [0.0, 0.0, 11.597]], "sites_fractional": [["O", 0.3407, 0.8243, 0.9756], ["Y", 0.6207, 0.5173, 0.4748], ["Y", 0.3186, 0.7667, 0.414], ["Y", 0.8744, 0.6008, 0.5745], ["O", 0.7319, 0.1497, 0.5745], ["O", 0.956, 0.2516, 0.641], ["O", 0.6874, 0.6162, 0.6344], ["Y", 0.0865, 0.9302, 0.3254], ["Y", 0.0426, 0.7086, 0.1348], ["Zr", 0.4557, 0.7407, 0.88], ["O", 0.3682, 0.5904, 0.8609], ["O", 0.5212, 0.3687, 0.7937], ["Y", 0.2878, 0.1919, 0.3641], ["Y", 0.8382, 0.3109, 0.4921], ["O", 0.8954, 0.6885, 0.2607], ["O", 0.5548, 0.124, 0.8969], ["O", 0.0138, 0.9973, 0.8668], ["O", 0.4009, 0.5358, 0.1095], ["Y", 0.9636, 0.6334, 0.8727], ["O", 0.2236, 0.0398, 0.0137], ["Y", 0.4845, 0.4581, 0.9597], ["Y", 0.6844, 0.1206, 0.7605], ["O", 0.5803, 0.8277, 0.9699], ["O", 0.5091, 0.1324, 0.6574], ["O", 0.9004, 0.1477, 0.4168], ["Zr", 0.5711, 0.2317, 0.5196], ["O", 0.3826, 0.294, 0.2363], ["Zr", 0.1012, 0.7878, 0.5944], ["O", 0.773, 0.2899, 0.8222], ["Y", 0.4183, 0.2106, 0.8107], ["O", 0.8003, 0.4972, 0.4184], ["O", 0.1903, 0.8945, 0.4898], ["Y", 0.8746, 0.896, 0.7675], ["O", 0.9885, 0.7168, 0.4807], ["O", 0.1246, 0.2793, 0.7741], ["O", 0.3189, 0.3302, 0.9271], ["O", 0.1032, 0.7211, 0.9561], ["Y", 0.7191, 0.7112, 0.0074], ["O", 0.7762, 0.0243, 0.8987], ["O", 0.8994, 0.9243, 0.3623], ["O", 0.9644, 0.2738, 0.9548], ["Zr", 0.9507, 0.341, 0.7963], ["Y", 0.7741, 0.2607, 0.0197], ["O", 0.4515, 0.8862, 0.4993], ["Zr", 0.8284, 0.0123, 0.5087], ["O", 0.9658, 0.7335, 0.7092], ["Y", 0.1632, 0.207, 0.9689], ["O", 0.1883, 0.162, 0.5325], ["O", 0.2002, 0.8699, 0.7184], ["Y", 0.6106, 0.006, 0.0308], ["O", 0.667, 0.161, 0.1386], ["O", 0.768, 0.9157, 0.1382], ["Y", 0.5121, 0.9757, 0.3416], ["O", 0.6285, 0.3841, 0.0568], ["O", 0.6944, 0.9809, 0.3781], ["O", 0.8653, 0.7997, 0.9298], ["O", 0.2635, 0.4431, 0.6421], ["O", 0.4583, 0.1387, 0.4196], ["O", 0.2075, 0.6553, 0.5343], ["Y", 0.7789, 0.5254, 0.2299], ["O", 0.8745, 0.4977, 0.7482], ["O", 0.1562, 0.7616, 0.2872], ["O", 0.7317, 0.9236, 0.6448], ["O", 0.9012, 0.1165, 0.1077], ["O", 0.1528, 0.313, 0.1189], ["Y", 0.5653, 0.3065, 0.2213], ["Y", 0.4894, 0.6374, 0.2305], ["Y", 0.2696, 0.4381, 0.205], ["Y", 0.1751, 0.8897, 0.9034], ["O", 0.0601, 0.4715, 0.89], ["O", 0.3213, 0.5817, 0.3369], ["Y", 0.7958, 0.1094, 0.2619], ["Zr", 0.7779, 0.8089, 0.2946], ["O", 0.471, 0.3825, 0.4909], ["Y", 0.2367, 0.4642, 0.8242], ["O", 0.6893, 0.7371, 0.4238], ["Y", 0.3216, 0.9375, 0.1359], ["O", 0.2212, 0.3916, 0.408], ["O", 0.479, 0.0199, 0.1613], ["O", 0.6716, 0.6905, 0.1853], ["Y", 0.127, 0.3362, 0.5692], ["Zr", 0.3439, 0.5016, 0.4989], ["O", 0.882, 0.5811, 0.0435], ["Y", 0.0026, 0.4161, 0.0826], ["O", 0.8483, 0.3587, 0.172], ["O", 0.9999, 0.4639, 0.5147], ["O", 0.275, 0.0857, 0.7692], ["O", 0.4234, 0.8141, 0.2651], ["O", 0.9712, 0.965, 0.61], ["O", 0.4649, 0.6345, 0.5061], ["Y", 0.3591, 0.9643, 0.648], ["O", 0.6795, 0.3715, 0.5878], ["O", 0.6052, 0.6025, 0.8967], ["O", 0.4667, 0.8276, 0.7314], ["Y", 0.6785, 0.4607, 0.7583], ["Y", 0.1007, 0.095, 0.6873], ["Y", 0.5941, 0.7817, 0.5851], ["O", 0.0934, 0.5343, 0.2035], ["O", 0.6762, 0.2512, 0.3734], ["O", 0.5951, 0.4893, 0.288], ["Zr", 0.9092, 0.9709, 0.0269], ["O", 0.0331, 0.8997, 0.1277], ["O", 0.2407, 0.03, 0.284], ["Y", 0.0903, 0.587, 0.3866]]}, "structure_after_r2scan": {"lattice_angstrom": [[11.712, -1.041, -0.04], [-1.041, 11.261, -0.208], [-0.04, -0.208, 11.699]], "sites_fractional": [["O", 0.362, 0.875, 0.9793], ["Y", 0.6105, 0.5216, 0.4595], ["Y", 0.3139, 0.762, 0.3875], ["Y", 0.8823, 0.5918, 0.5928], ["O", 0.7017, 0.1404, 0.5454], ["O", 0.9616, 0.2288, 0.6564], ["O", 0.7434, 0.6806, 0.6481], ["Y", 0.1062, 0.9585, 0.405], ["Y", 0.0527, 0.73, 0.1505], ["Zr", 0.4198, 0.7708, 0.859], ["O", 0.3711, 0.59, 0.8631], ["O", 0.5509, 0.3324, 0.8563], ["Y", 0.3015, 0.2113, 0.3872], ["Y", 0.7978, 0.3192, 0.4535], ["O", 0.9012, 0.6889, 0.2704], ["O", 0.5691, 0.0956, 0.9132], ["O", 0.0453, 0.0044, 0.8746], ["O", 0.4147, 0.5502, 0.119], ["Y", 0.9709, 0.639, 0.885], ["O", 0.2715, 0.0704, 0.0072], ["Y", 0.4796, 0.4704, 0.967], ["Y", 0.6683, 0.0677, 0.7377], ["O", 0.5637, 0.809, 0.9567], ["O", 0.5025, 0.1369, 0.6841], ["O", 0.9099, 0.1854, 0.4071], ["Zr", 0.5469, 0.229, 0.5378], ["O", 0.3669, 0.2981, 0.2312], ["Zr", 0.15, 0.7424, 0.6155], ["O", 0.7534, 0.2634, 0.7814], ["Y", 0.4114, 0.1718, 0.8579], ["O", 0.7955, 0.517, 0.4125], ["O", 0.2211, 0.8806, 0.5232], ["Y", 0.8587, 0.8579, 0.7218], ["O", 0.0249, 0.695, 0.4919], ["O", 0.0916, 0.2568, 0.8381], ["O", 0.3243, 0.3204, 0.9162], ["O", 0.1089, 0.7601, 0.9776], ["Y", 0.7074, 0.7272, 0.9842], ["O", 0.8002, 0.9999, 0.8486], ["O", 0.9207, 0.9283, 0.3764], ["O", 0.8832, 0.3037, 0.9666], ["Zr", 0.9313, 0.3285, 0.8022], ["Y", 0.6939, 0.2656, 0.9666], ["O", 0.4618, 0.8671, 0.4905], ["Zr", 0.8351, 0.0294, 0.4899], ["O", 0.0036, 0.7299, 0.7154], ["Y", 0.1469, 0.1916, 0.0021], ["O", 0.1556, 0.1376, 0.5132], ["O", 0.2704, 0.8046, 0.7482], ["Y", 0.5785, 0.9847, 0.0572], ["O", 0.6878, 0.1651, 0.1246], ["O", 0.7546, 0.9308, 0.0947], ["Y", 0.5447, 0.9963, 0.3574], ["O", 0.6314, 0.3997, 0.0774], ["O", 0.7321, 0.988, 0.3303], ["O", 0.8671, 0.7925, 0.9013], ["O", 0.2204, 0.4055, 0.6401], ["O", 0.4247, 0.0959, 0.4631], ["O", 0.2426, 0.6353, 0.5384], ["Y", 0.7603, 0.5247, 0.2041], ["O", 0.8698, 0.4905, 0.7563], ["O", 0.1868, 0.8273, 0.2739], ["O", 0.7314, 0.9295, 0.6111], ["O", 0.968, 0.1225, 0.0834], ["O", 0.154, 0.3563, 0.0932], ["Y", 0.5441, 0.2827, 0.2136], ["Y", 0.5211, 0.6632, 0.2464], ["Y", 0.2751, 0.4515, 0.2198], ["Y", 0.2006, 0.9134, 0.889], ["O", 0.0572, 0.4797, 0.8841], ["O", 0.3728, 0.5869, 0.3624], ["Y", 0.8435, 0.1568, 0.214], ["Zr", 0.8214, 0.8402, 0.2439], ["O", 0.4406, 0.3512, 0.4962], ["Y", 0.2229, 0.4344, 0.8277], ["O", 0.6282, 0.7119, 0.409], ["Y", 0.3062, 0.9674, 0.1631], ["O", 0.2169, 0.3788, 0.4004], ["O", 0.4773, 0.0692, 0.1977], ["O", 0.6964, 0.6971, 0.1667], ["Y", 0.0747, 0.303, 0.5152], ["Zr", 0.3329, 0.4929, 0.5221], ["O", 0.9025, 0.5798, 0.0552], ["Y", 0.9986, 0.4265, 0.0819], ["O", 0.8788, 0.3727, 0.2391], ["O", 0.9652, 0.4381, 0.5109], ["O", 0.2665, 0.0576, 0.7529], ["O", 0.4436, 0.8377, 0.2539], ["O", 0.9631, 0.9772, 0.601], ["O", 0.4842, 0.5833, 0.5888], ["Y", 0.3799, 0.9671, 0.628], ["O", 0.6706, 0.3879, 0.5782], ["O", 0.6333, 0.5749, 0.8857], ["O", 0.5073, 0.875, 0.7299], ["Y", 0.6769, 0.4487, 0.7579], ["Y", 0.0927, 0.1081, 0.7043], ["Y", 0.5866, 0.7705, 0.5819], ["O", 0.1076, 0.5599, 0.2166], ["O", 0.623, 0.2392, 0.373], ["O", 0.5878, 0.4817, 0.283], ["Zr", 0.9039, 0.9728, 0.9851], ["O", 0.951, 0.877, 0.1327], ["O", 0.2093, 0.0657, 0.2808], ["Y", 0.99, 0.5531, 0.3594]]}, "run_times": ["r²SCAN and HSE06 on the channel's crystal in our DFT code (8 atoms): 26 s on 16 vCPUs (Intel Xeon).", "melt, quench and vibrations of the glass with PET-MAD, 6 runs (104 atoms): 812 to 2,100 s each on 4 vCPUs (AMD EPYC, Intel Xeon).", "r²SCAN relaxation of the glass in our DFT code, 6 runs (104 atoms): 89 to 534 s each on 16 vCPUs (AMD EPYC).", "levels of the glass in our DFT code, once with HSE06 and twice with dielectric-dependent PBE0, 6 runs (104 atoms): 220 to 393 s each on 16 vCPUs (AMD EPYC).", "melt and quench of the insulator on the channel with PET-MAD, 10 runs (208 atoms): 430 to 1,037 s each on 16 vCPUs (AMD EPYC, Intel Xeon).", "r²SCAN relaxation of the stack in our DFT code, 10 runs (208 atoms): 125 to 345 s each on 16 vCPUs (Intel Xeon)."]}